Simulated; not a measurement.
{"step": "Al(CH3)2Cl* → Al(CH3)2* + Cl*", "covered_by": "CH3*, 10 in the cell, or 8.6 a nm²", "face": "Al₃Sc(111)", "about": "Part of a network of reactions for the thermal atomic layer deposition of Al3Sc on itself. The slab was cut from the crystal at rev-vdW-DF2's lattice (a = 4.094 Å), and is 7.3 Å thick, with its lowest 50% of atoms held and Al and Sc outermost. In rev-vdW-DF2 it had the lowest surface energy of 9 endings of 5 low-index faces that aren't polar, each in its smallest cell, at chemical potentials midway between those of the film's equilibria with its two neighbouring solids. In rev-vdW-DF2's tests of this slab with Cl, CO and an adatom, a finer k-mesh than the energies' moved an energy of adsorption by up to 0.03 eV (2.3%), a wider cell (where the site was the same) by 0.04 eV (2.8%), and more held layers by 0.11 eV (7.6%), where the percentages are of those energies' mean size.", "method": "Plane-wave PAW DFT in our DFT code. rev-vdW-DF2 made the structures and vibrations, from starts that learned potentials proposed, and r²SCAN+rVV10, optB88-vdW and RPBE are single points on those structures. optB88-vdW is close kin to rev-vdW-DF2, so their agreement shows little. RPBE has no dispersion, so it binds large fragments too weakly, to the slab and to each other. A star marks what is adsorbed. Energies are electronic, with no zero-point energy unless they say so. PET-MAD ran with D3 dispersion. The slab is Al48Sc16, with its lowest 32 atoms held, in a cell of 1.16 nm² by 27.5 Å, with a dipole correction. Its k-mesh is 2×2 shifted for structures and 3×3 shifted for energies, which are extrapolated from a Gaussian smearing of 0.2 eV. Each energy had a search for lower electronic states. rev-vdW-DF2's also tested for a magnet, and the other methods have spin only where it found one. In a bond or a structure the slab's atoms are marked (s) and the layer's (l), and z is from the slab's highest atom under the layer alone. Atoms count as bonded within 1.22 times the sum of their covalent radii plus 0.1 Å, and hollows of different stacking aren't told apart. Wavenumbers are with the slab held still, so by the reduced mass the stretch of a bond to one of its atoms is too low, by up to about half where that atom is much the lighter. The layer is held still too, so the stretch of a heavy atom's bond to one of its light atoms can be several times too low. The layer's copies are spectators, and whatever the equation names is added to them. Every structure has that same count, which stay whole on the slab but are arranged anew, and its energy is taken against the layer alone, as its own search arranged it, which needn't be the lowest way. What is added can squeeze the spectators into the rest of a small cell, which can cost more than on a wide face at this coverage. Only a metal atom that is added, bare or in a complex, may bond to spectators, and not if one of its ligands is their like. Any other bond to one counts as another species, and so as another step. Whether such a layer would form, or last at a process's temperature, isn't tested here. Each reactant and product is at its lowest found, in a cell of its own with the whole layer. But Al(CH3)2Cl* was sought by landing the free molecule, so a lower form may lie behind a barrier. A path may pass through such a form, and the values still count from the given one.", "the_layer_alone_in_rev-vdW-DF2": {"copies_by_their_bonds": {"C to 1 Al and 1 Sc": 10}}, "search": "The learned potential PET-MAD began 36 scans and 80 guesses with the bonds half made, tried tops in 112 further arrangements of the spectators, and refined the lowest. DFT tried 2 of its lowest paths, and a lower one may exist. Moves between sites, of the spectators too, are taken to be faster than the step.", "known_errors": ["Against 15 barriers of small molecules on Ru, Rh, Ir and NiAl, derived from measurements (three are those of functionals that match molecular beams, one of them RPBE), the mean absolute error was 0.41 eV (46% of the mean size) in rev-vdW-DF2, 0.50 (55%) in r²SCAN+rVV10, 0.35 (39%) in optB88-vdW and 0.16 (18%) in RPBE. On average rev-vdW-DF2 put the 7 from the gas 0.56 eV (77%) too low, the 5 splittings on the surface 0.29 eV (31%) too low and the 3 recombinations 0.28 eV (22%) too high. In rev-vdW-DF2, 29 differences between them of over 0.2 eV (0.87 on average) were 58% off, and 86% had the right sign. So rev-vdW-DF2 missed our pass mark (0.2 eV and 25%, with differences under 50% off and 85% right in sign). RPBE met it. Trends between faces are barely tested. No measured case had a halogen, a precursor or a large ligand, or was on Mo or a silicide.", "In all 26 whole reactions that were checked against tabulated enthalpies (of metal halides, carbonyls and RuO₄), all four methods put the way from the gaseous precursor to the film too far uphill, by a mean 1.6 to 1.9 eV a molecule (47% to 57% of the mean size). Their spread doesn't show this error, and how it's shared among the steps is unknown.", "That check is of clean faces. Among spectators only two values were checked, water's binding among O on Ru and CO's barrier to burning among O on Rh (with 0.44 of a layer, against the measured 0.5), and the mean absolute error was 0.18 eV (20% of the mean size) in rev-vdW-DF2, 0.33 (37%) in r²SCAN+rVV10, 0.18 (21%) in optB88-vdW and 0.27 (30%) in RPBE. These are too few for a pass.", "A lower arrangement may exist. A fragment that is no step's reactant has seldom had such a start.", "Of 161 random states and tops on covered faces, a search twice as long from another seed found one lower by over 0.1 eV for 29 (18%), by 1.12 eV at most, and only a higher one for 25. It found one for 1 of the 2 that had none.", "In 14 random cases with no spin in the narrower cells, VASP's r²SCAN+rVV10 gave the saddles' heights over their two ends within 0.008 eV of this program's on average (1.0% of their mean size), and 0.04 eV at worst."], "outcome": "The top is a saddle that was converged on DFT's forces, with a negative curvature along its mode. DFT relaxations from its two sides gave the structures before and after it. Those could stop at 0.05 eV/Å, so either may be a shelf and no true minimum.", "top_above_the_reactants_eV": {"covered": {"rev-vdW-DF2": 1.33, "r²SCAN+rVV10": 1.35, "optB88-vdW": 1.45, "RPBE": 2.04, "range": "0.71 eV, 46% of their mean size (0.12 eV without RPBE)"}}, "top_above_the_free_molecule_eV": {"covered": {"rev-vdW-DF2": 0.69, "r²SCAN+rVV10": 0.67, "optB88-vdW": 0.64, "RPBE": 2.24, "range": "1.60 eV, 151% of their mean size (0.05 eV without RPBE)", "signs": "agree"}}, "rates": {"about": "By transition-state theory, at kT/h over the highest in free energy of the top and the two sides, with no tunnelling, diffusion or count of equivalent paths. Where two fragments meet, a constant is per site, and is to be multiplied by both coverages. The adsorbate's atoms vibrate harmonically on a rigid slab, with imaginary modes and those under 50 cm⁻¹ raised to that, which understates the entropy of what is loosely bound. They leave out the layer's own vibrations and the entropy of its arrangements. The products apart have no energy here, so no rise to them is counted.", "°C": [200, 300, 400], "forward": {"rev-vdW-DF2_zero_point_change_to_the_top_eV": 0.0, "rev-vdW-DF2_prefactor_over_the_top_at_300_°C_per_s": "4.1e+11", "log10_rate_constant_per_s": {"rev-vdW-DF2": [-2.6, -0.1, 1.7], "r²SCAN+rVV10": [-2.8, -0.3, 1.5], "optB88-vdW": [-3.7, -1.1, 0.8], "RPBE": [-10.0, -6.3, -3.6], "range": [7.4, 6.2, 5.3], "range_without_RPBE": [1.1, 1.0, 0.9]}}, "from_the_gas": {"about": "Of an ideal gas that is trapped at every collision, and then either leaves or takes this step, on 15 sites a nm². It assumes a free way to where the path begins, which may be a ready hole in the layer, so the real chance may be orders of magnitude lower.", "collisions_per_site_and_s_at_10_Pa": [8400.0, 7600.0, 7000.0], "log10_chance_per_collision_if_the_way_in_is_free": {"rev-vdW-DF2": [-13.6, -12.2, -11.1], "r²SCAN+rVV10": [-13.4, -11.9, -10.9], "optB88-vdW": [-13.1, -11.7, -10.7], "RPBE": [-30.1, -25.8, -22.7], "range": [17.0, 14.1, 12.0], "range_without_RPBE": [0.5, 0.5, 0.4]}}}, "in_rev-vdW-DF2": {"apart": {"Al(CH3)2Cl*": "it lies clear of the slab", "Al(CH3)2*": "Al to 1 Al"}, "along_the_path": {"before": {"eV_against_the_top_on_the_structures_mesh": -1.17, "parting_Al1–Cl10_Å": 2.16, "bonded": "it lies clear of the slab"}, "top": {"eV_against_the_top_on_the_structures_mesh": 0.0, "parting_Al1–Cl10_Å": 3.08, "bonded": "Al to 1 Al; Cl to 1 Al and 1 Sc"}, "after": {"eV_against_the_top_on_the_structures_mesh": -0.03, "parting_Al1–Cl10_Å": 3.4, "bonded": "Al to 1 Al; Cl to 1 Al and 1 Sc"}}, "at_the_top": {"bonds_to_the_slab_Å": {"Al1–Al(s)": [3.07], "Cl10–Al(s)": [2.48], "Cl10–Sc(s)": [2.73]}, "own_bonds_Å": {"Al1–C2": 2.01, "Al1–C6": 2.0}, "bader_charge_e": -0.7, "bader_charges_e": {"Al1": 1.51, "C2": -0.68, "C6": -0.68, "Cl10": -0.79}, "work_function_eV": {"the_layer_alone": 3.47, "with_it": 3.78}, "wavenumbers_cm-1": "38i 63 91 93 107 120 136 155 178 192 218 317 541 561 574 642 664 739 1160 1175 1395 1397 1407 1411 2916 2928 2976 2997 3024 3058", "to_the_nearest_spectators_Å": ["H5–H(l) 2.04", "Al1–H(l) 2.32", "Cl10–H(l) 2.36"], "structure_Å": "Al1 0.00 0.00 2.97; C2 0.21 1.55 4.22; H3 0.38 1.10 5.21; H4 -0.70 2.17 4.30; H5 1.05 2.23 4.02; C6 -0.01 -1.54 4.25; H7 -0.57 -2.44 3.99; H8 -0.43 -1.11 5.17; H9 1.03 -1.83 4.48; Cl10 -2.58 -1.38 2.01; Al(s) -0.56 0.08 -0.05; Sc(s) -3.61 0.15 0.00; Al(s) -2.12 -2.26 -0.26; H(l) 1.11 3.09 2.17; H(l) -1.68 1.38 2.14; H(l) -4.70 -0.35 2.09"}}, "notes": ["On the clean face's lowest proposed path DFT found no saddle, as it only falls towards the products, so there is no top to compare.", "Al(CH3)2Cl* is bound differently on the clean face (Al to 2 Al and 1 Sc; Cl to 1 Sc), so the two faces' values are of unlike states.", "In RPBE the reactant lies above the free molecule at this structure, so barriers and rates from that state mean little there."], "doubts": ["Some of these results are doubtful; see the notes after them."], "notes_on_the_results": {"doubts": ["In rev-vdW-DF2 2 of 5 starts of Al(CH3)2Cl* on the clean face didn't stay as they were. The lowest of those became Al(CH3)2* + Cl*, 0.12 eV below the given state, which may be short-lived."]}, "run_times": ["a search for a fragment's layers with the learned potential PET-MAD (128 atoms): 4,426 s on 16 vCPUs (AMD EPYC).", "anneals by molecular dynamics, and relaxations with a learned potential, and not DFT (104 atoms): 67 s on one shared H100.", "relaxations with a learned potential, and not DFT (104 atoms): 1 s on one shared H100.", "rev-vdW-DF2 relaxation of a slab in our DFT code, 4 runs (104 atoms): 49 to 64 s each on 16 vCPUs (AMD EPYC).", "rev-vdW-DF2 single point on a slab in our DFT code, with a search for lower electronic states, 4 runs (104 to 114 atoms): 24 to 605 s each on 16 vCPUs (AMD EPYC, Intel Xeon).", "a search for a fragment's poses with the learned potential PET-MAD (74 atoms): 777 s on 16 vCPUs (AMD EPYC).", "a search for a step's saddles with the learned potential PET-MAD, 2 runs (74 to 114 atoms): 800 to 5,165 s each on 16 vCPUs (AMD EPYC).", "a search for a fragment's poses among spectators with the learned potential PET-MAD (114 atoms): 623 s on 16 vCPUs (AMD EPYC).", "rev-vdW-DF2 search for a saddle and its ends in our DFT code, with the learned potential PET-MAD choosing the steps (114 atoms): 566 s on 16 vCPUs (AMD EPYC).", "r²SCAN+rVV10 single point on a slab in our DFT code, with a search for lower electronic states, 2 runs (104 to 114 atoms): 129 to 168 s each on 16 vCPUs (Intel Xeon).", "optB88-vdW single point on a slab in our DFT code, with a search for lower electronic states, 2 runs (104 to 114 atoms): 55 to 139 s each on 16 vCPUs (Intel Xeon).", "RPBE single point on a slab in our DFT code, with a search for lower electronic states, 2 runs (104 to 114 atoms): 24 to 27 s each on 16 vCPUs (AMD EPYC).", "rev-vdW-DF2 force constants of an adsorbate by finite differences in our DFT code, 2 runs (114 atoms): 318 to 614 s each on 16 vCPUs (AMD EPYC, Intel Xeon)."]}